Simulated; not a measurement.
{"film": "amorphous In–Ga oxide (In:Ga = 1:5)", "defect": "one added H", "method": "Plane-wave PAW DFT in VASP 6.6.1, with the potentials In_d, Ga_d_GW, Zn, O and H, at 450 eV, in a periodic amorphous cell of about 72 metal atoms, made self-consistent at the one k-point (¼, ¼, ¼). Each run begins with a rough one in PBEsol, which in a charged cell gives a BRMIX warning, as it starts from neutral atoms. Every run is a single point at a structure that r²SCAN relaxed in our DFT code, in a cell that a learned potential had quenched. A defect's structure is a minimum from a search about one site. It needn't be the lowest there, nor its charge the stable one. The cell has one defect for about 100 O, and a uniform background cancels any charge. Its O are matched to the perfect film's by the least movement, which also names any vacant site, and a distance from the defect is from the nearest of that site and its H. r²SCAN and LAK are meta-GGAs, and HSE06 is a screened hybrid. A quadrupole coupling, as NMR sees it, is C_Q = eQV_zz/h, where V_zz is the largest principal value in size of the electric field gradient at the nucleus, with the atoms at rest and no spin. η is that tensor's asymmetry, from 0 to 1, and near 1 the sign of C_Q means little. Q is 2.85783 for ²H, −25.58 for ¹⁷O, 772 for ¹¹⁵In, 107 for ⁷¹Ga and 122 for ⁶⁷Zn, in mb (Pyykkö, Mol. Phys. 116, 1328, 2018), the last good to 8%. The cores are frozen, so their polarisation is left out. The atoms described are any H, any hydroxyl's O, the nearest metal to any H on metal and, where electrons are trapped, the nearby metal or pair of metals whose spheres gain most s electrons in r²SCAN. Beside an H, those must also match the metals that hold the electrons in our DFT code. If that leaves no O or no metal, the most changed one is added, which is that within 4 Å whose 1s level the defect moves most, up or down. In, Ga and Zn count as bonded to O within 2.65, 2.35 and 2.5 Å, and to H within 2.45, 2.2 and 2.25, and H to O within 1.3.", "film's_making": "The film is modelled by 8 cubic, periodic and stoichiometric cells of 180 atoms, with no surface and no hydrogen of their own. A learned potential cooled each from a melt, at 10 K/ps from 1,900 to 700 K, at no pressure. r²SCAN relaxed the cells to zero pressure, though a cube keeps a shear stress of about 1 GPa, and aged them: it put a vacancy (neutral, and +2) or a proton at each O, or a hydride beside each metal atom, relaxed, undid that and relaxed again, and kept any form that was over 0.04 eV lower with no O–O or metal–metal bond. A wider search can still find lower ones. A sputtered or ALD film isn't made so, and its structure may differ.", "known_errors": "Against PySCF's r²SCAN with all electrons in 11 small molecules, the gradients at In, Ga and Zn were on average 10 to 12% too small with the usual potentials, and 2 to 4% with semicore ones, which free the next s and p shells. With either they were about 4% too small at O, and 3% too large at H. In four cells of amorphous InGaZnO₄, semicore potentials raised In's by 10%, Ga's by 9% and Zn's by 4%. No value here is corrected for that. In five defects' cells with the usual potentials, a cutoff of 600 eV or four k-points moved an element's in r²SCAN by under 1% on average. No larger cell was tried, and no second code has repeated a film.", "lab_check": "Against seven measured couplings of Zn, Ga and O in crystalline oxides and hydroxides, r²SCAN's median miss was 20%, which misses our bar of 15%, LAK's 20% and HSE06's 18%. r²SCAN's were 20 to 26% too small at three Ga, 43% at the one Zn, and up to 17% too large at three O. With semicore potentials, which we tried afterwards, its median miss was 18%. We found none at In or H, or in a film.", "series": "Quadrupole couplings: added H atoms in amorphous In–Ga oxide (In:Ga = 1:5)", "cell": {"name": "cell 4, site 110", "atoms_with_no_defect": "In12 Ga60 O108", "side_Å": 13.06, "film's_density_g/cm³": 5.5}, "charge": "−1", "hydrogen_is": "H on metal", "atoms_within_4_Å_of_the_defect_or_described_below,_by_their_numbers_in_this_cell,_xyz_in_Å": "H 180: 0.00 0.00 0.00; Ga 43: 1.05 1.08 0.20; O 177: -1.57 1.06 -1.54; O 110: 1.11 -1.80 1.24; O 94: -1.56 0.91 1.71; Ga 56: 0.61 -2.48 -0.41; Ga 16: -2.28 1.38 0.10; O 175: -1.24 -2.46 -0.62; In 2: -1.41 -0.99 -2.24; O 129: 2.77 0.44 0.36; O 111: 0.77 -1.75 -2.10; O 98: 1.47 1.94 -1.52; O 134: 0.65 2.76 0.91; Ga 61: -0.19 1.95 -2.44; Ga 58: 2.96 -1.35 1.13; O 149: -0.11 0.29 -3.51; O 174: 0.99 1.45 3.21; Ga 33: -0.78 1.96 3.01; Ga 55: 0.96 -1.37 3.29; O 119: -3.18 -1.46 1.42; In 3: 3.37 0.90 -1.69; Ga 17: 1.38 -0.79 -3.54; Ga 52: -2.57 -2.90 0.51; O 87: -0.89 -1.87 3.37; O 139: -3.43 -1.31 -1.54", "about_this_form": ["This form came from a search for H on metal, which usually isn't the lowest at this charge: in r²SCAN a hydroxyl beside a metal–metal bond is often lower.", "The film doesn't go back once this defect is undone, so its changes include a lasting rearrangement."], "nuclei": [{"nucleus": "²H of atom 180", "is": "an H on metal", "neighbours_(and_how_many_O_each_metal_has)": "Ga at 1.52 Å (3 O); nearest O at 2.44 and 2.44 Å", "C_Q_MHz": {"r²SCAN": 0.089, "LAK": 0.093, "HSE06": 0.09}, "η": {"r²SCAN": 0.08, "LAK": 0.09, "HSE06": 0.08}}, {"nucleus": "¹⁷O of atom 110", "is": "the most changed O within 4 Å", "neighbours_(and_how_many_O_each_metal_has)": "Ga at 1.85 Å (4 O), Ga at 1.91 Å (5 O), Ga at 2.10 Å (5 O)", "from_the_defect_Å": 2.45, "in_the_perfect_film": "Ga at 1.88 Å (4 O), Ga at 1.98 Å (5 O), Ga at 2.18 Å (5 O)", "moved_from_there_Å": 1.01, "in_the_perfect_film_in_r²SCAN": {"C_Q_MHz": 4.16, "η": 0.81}, "C_Q_MHz": {"r²SCAN": 5.82, "LAK": 5.55, "HSE06": 5.93}, "η": {"r²SCAN": 0.64, "LAK": 0.63, "HSE06": 0.64}}, {"nucleus": "⁷¹Ga of atom 43", "is": "the nearest metal to an H on metal", "neighbours": "O at 1.85, 1.86 and 1.97 Å; H at 1.52 Å; nearest metal Ga at 2.99 Å", "from_the_defect_Å": 1.52, "in_the_perfect_film": "O at 1.87, 1.87, 1.88 and 1.90 Å; nearest metal Ga at 2.88 Å", "moved_from_there_Å": 0.31, "in_the_perfect_film_in_r²SCAN": {"C_Q_MHz": -17.0, "η": 0.76}, "C_Q_MHz": {"r²SCAN": 35.9, "LAK": 36.2, "HSE06": 36.8}, "η": {"r²SCAN": 0.82, "LAK": 0.82, "HSE06": 0.82}}], "other_atoms_within_4_Å": {"columns": "the atom (and its neighbours), its distance from the defect in Å, C_Q in MHz in the perfect film in r²SCAN, the same here in r²SCAN, LAK and HSE06, and η here in r²SCAN", "rows": ["O 177 (InGa2) 2.44 4.81 5.37 4.99 5.55 0.51", "O 94 (InGa2) 2.48 -4.60 5.23 4.91 5.42 0.95", "Ga 56 (4 O, was 5 O) 2.58 9.6 -14.3 -14.4 -15.0 0.77", "Ga 16 (4 O) 2.67 25.0 19.7 19.7 20.2 0.67", "O 175 (InGa2) 2.82 5.22 4.84 4.45 5.10 0.92", "In 2 (6 O) 2.83 -120 -148 -146 -157 0.77", "O 129 (InGa2) 2.83 1.80 3.05 2.75 3.28 0.43", "O 111 (InGa2) 2.84 -4.34 -5.47 -5.10 -5.65 0.71", "O 98 (InGa3, was InGa2) 2.87 5.14 -2.23 -2.03 -2.38 0.19", "O 134 (InGa2) 2.98 -3.39 2.73 -2.66 2.82 0.95", "Ga 61 (5 O) 3.12 -12.7 -13.6 -13.7 -14.0 0.60", "Ga 58 (5 O) 3.45 -18.3 16.6 16.9 17.1 0.91", "O 149 (InGa2) 3.52 3.62 3.76 3.61 3.84 0.53", "O 174 (InGa2, was InGa3) 3.66 -2.16 3.31 3.12 3.45 0.87", "Ga 33 (4 O) 3.67 20.1 22.7 22.8 23.2 0.55", "Ga 55 (5 O) 3.69 -27.0 -23.1 -23.5 -24.0 0.85", "O 119 (InGa2) 3.78 4.73 4.87 4.54 5.07 0.75", "In 3 (5 O) 3.88 -161 131 129 138 0.84", "Ga 17 (4 O) 3.88 -18.4 -16.7 -16.7 -17.5 0.40", "Ga 52 (4 O) 3.91 33.6 31.4 31.5 32.5 0.62", "O 87 (InGa3, was InGa2) 3.96 -4.15 2.97 -2.88 3.12 1.00", "O 139 (InGa2) 3.99 3.52 2.90 2.67 3.06 0.94"]}, "run_times": ["r²SCAN ground state, with core levels and field gradients, in VASP, 2 runs (180 to 181 atoms): 686 to 879 s each on 16 vCPUs (AMD EPYC, Intel Xeon).", "LAK ground state, with core levels and field gradients, in VASP (181 atoms): 733 s on 16 vCPUs (AMD EPYC).", "HSE06 ground state, with core levels and field gradients, in VASP (181 atoms): 5,139 s on 16 vCPUs (AMD EPYC)."]}